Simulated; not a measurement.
{"conductor": "W (bcc)", "boundary": "Σ97 (978)[11-2] symmetric tilt boundary", "disorientation_deg": 60.7, "series": ["The resistance of grain boundaries in W (bcc): symmetric tilt about [11-2]", "The resistance of the Σ97 (978)[11-2] symmetric tilt boundary in cubic conductors"], "method": "Landauer transmission at zero bias between two semi-infinite perfect crystals, from plane-wave PAW DFT in our DFT code, in r²SCAN, PBEsol, LAK (the meta-GGA of Lebeda, Aschebrock and Kümmel) and PBEsol+SOC (with spin–orbit coupling), all on one structure. The junction's potential comes from a slab of 213 atoms, with about 15 Å or more of each crystal, k-points that span 38 Å or more, a Gaussian smearing of 0.1 eV and no search for lower electronic states. Each crystal's potential comes from a bulk run of its own. The plane waves fade out smoothly around 330 eV in r²SCAN, 330 eV in PBEsol, 570 eV in LAK and 330 eV in PBEsol+SOC. The conductance per area, G, is averaged over the electrons' energies at 300 K, with the atoms at rest, and is summed over 501 inequivalent k-points in r²SCAN, which the program refined. With G₁ and G₂ the perfect crystals' ballistic conductances, the specific resistance is 1/G − (1/G₁ + 1/G₂)/2, a formula that takes the arriving electrons' directions to be randomised. 1 fΩ m² is 10⁻¹⁵ Ω m². In r²SCAN, PBEsol, LAK and PBEsol+SOC we left out the program's second self-consistent run, at 300 K and on refined k-points.", "structure_found_by": "The clean boundary is flat, ordered and at 0 K. 1,547 trials on interatomic potentials, ranked by the learned potential PET-MAD, proposed its forms. r²SCAN relaxed the best in a periodic bicrystal, whose boundaries are about 13 Å apart, and this is the lowest that ended soundly, or the simplest that ties with it. It was then set between two perfect crystals at r²SCAN's lattice, which were held at the offset of that bicrystal's grains, and r²SCAN relaxed the 19 Å between them again, in a slab with about 7 Å or more of each.", "tests": "On 15 ordered grain boundaries in 11 conductors, 25 Å of each crystal in the slab changed the resistance by at most 0.5%. Relaxing a region about 10 Å thicker around each of those boundaries changed its resistance by at most 2%. As a second code, SIESTA with TBtrans repeated 200 of our smaller ordered boundaries in PBEsol, on the same structures and by the same formula. Of those, 95 had a guest, and 183 were drawn at random. It gave no result on 2 more. Our DFT code's whole resistance differed from SIESTA's by a median 1.3%, and by at most 20%.", "lab_check": "This method missed its lab check. As a share of what measured polycrystals show for each boundary crossed, which is itself uncertain by up to twofold, the median resistance of clean coincidence boundaries was about 90% in Al, 20% in Cu and 20% in Ni. Against less certain measurements it was about 50% in Au and 80% in Mo. Aluminium's coherent twin resisted 9 times as much as in its one measurement, in each of two programs. Earlier studies by this method missed too, as real boundaries in bulk metals resisted more than the calculated ones.", "doubts": ["Some of these results are doubtful; see the notes after them."], "results": {"r²SCAN": {"specific_resistance_fOhm_m2": 1.43, "conductance_per_fOhm_m2": 0.3823, "perfect_crystal's_ballistic_conductance_per_fOhm_m2": 0.844, "percent_of_channels_reflected": 54.7, "program's_estimate_of_the_k_sum's_error_in_the_conductance_percent": 0.7}, "PBEsol": {"specific_resistance_fOhm_m2": 1.3, "conductance_per_fOhm_m2": 0.4212, "perfect_crystal's_ballistic_conductance_per_fOhm_m2": 0.93, "percent_of_channels_reflected": 54.7, "program's_estimate_of_the_k_sum's_error_in_the_conductance_percent": 0.8}, "LAK": {"specific_resistance_fOhm_m2": 1.75, "conductance_per_fOhm_m2": 0.3213, "perfect_crystal's_ballistic_conductance_per_fOhm_m2": 0.736, "percent_of_channels_reflected": 56.3, "program's_estimate_of_the_k_sum's_error_in_the_conductance_percent": 0.7}, "PBEsol+SOC": {"specific_resistance_fOhm_m2": 1.51, "conductance_per_fOhm_m2": 0.361, "perfect_crystal's_ballistic_conductance_per_fOhm_m2": 0.791, "percent_of_channels_reflected": 54.3, "program's_estimate_of_the_k_sum's_error_in_the_conductance_percent": 0.8}}, "range_across_methods_as_percent_of_their_mean": 30.4, "resistivity_that_one_such_boundary_across_a_line_every_10_nm_would_add_uOhm_cm": {"r²SCAN": 14.3, "PBEsol": 13.0, "LAK": 17.5, "PBEsol+SOC": 15.1}, "copper_calculated_likewise": {"boundary": "Σ5 (210)[001] symmetric tilt boundary", "specific_resistance_fOhm_m2": {"r²SCAN": 0.142, "PBEsol": 0.14, "LAK": 0.146}, "this_boundary's_over_that": {"r²SCAN": 10, "PBEsol": 9.3, "LAK": 12}}, "the_boundary": {"about": "In r²SCAN, for the clean boundary in the periodic bicrystal. A bond joins atoms within 3.83 Å. An atom is disturbed if its neighbours lie, as a root mean square, over a tenth of the shortest bond from their places in either grain.", "lattice_constants_A": [3.169, 3.169, 3.169], "energy_J_m2": 2.746, "excess_volume_A3_per_A2": 0.31, "repeat's_area_A2": 69.9, "the_boundary's_plane_is": "no mirror or glide plane", "disturbed_atoms_per_nm2": 30.0, "net_bonds_missing_per_nm2": 15.7, "shortest_distances_A": {"bicrystal": {"W–W": 2.43}, "bulk": {"W–W": 2.74}}}, "its_electrons": {"method": "r²SCAN", "percent_reflected_at_0.15_eV_below_the_Fermi_level_at_it_and_0.15_eV_above": [52, 55, 58], "least_and_most_Bader_charge_e": {"between_the_crystals": {"W": [-0.24, 0.17]}, "in_the_lower_crystal": {"W": 0.01}}}, "structure": {"repeat_in_the_plane_A": [[7.7624, 0.0, 0.0], [2.5875, 9.0098, 0.0]], "lower_crystal": {"fills_the_heights_below_A": 3.482, "vectors_A": [[7.7624, 0.0, 0.0], [2.5875, 9.0098, 0.0], [-3.8812, -2.2292, 0.2275]], "atoms_A": [["W", 1.19, 0.109, 6.326]]}, "atoms_between_A": [["W", 3.78, 8.845, 3.597], ["W", 7.656, 6.615, 3.822], ["W", 3.778, 4.382, 4.051], ["W", 7.657, 2.153, 4.281], ["W", 6.365, 8.935, 4.508], ["W", 2.485, 6.705, 4.73], ["W", 6.364, 4.476, 4.961], ["W", 2.485, 2.245, 5.189], ["W", 6.369, 0.012, 5.416], ["W", 5.071, 6.793, 5.637], ["W", 8.956, 4.566, 5.854], ["W", 5.071, 2.341, 6.096], ["W", 1.187, 0.108, 6.326], ["W", 7.658, 6.888, 6.554], ["W", 3.783, 4.656, 6.785], ["W", 7.656, 2.427, 7.003], ["W", 3.784, 0.205, 7.218], ["W", 2.487, 6.987, 7.467], ["W", 6.361, 4.747, 7.699], ["W", 2.487, 2.514, 7.933], ["W", 6.36, 0.296, 8.151], ["W", 5.077, 7.07, 8.363], ["W", 8.957, 4.835, 8.545], ["W", 5.08, 2.627, 8.857], ["W", 1.187, 0.39, 9.06], ["W", 7.652, 7.165, 9.291], ["W", 3.788, 4.925, 9.53], ["W", 7.669, 2.69, 9.728], ["W", 3.785, 0.473, 9.915], ["W", 2.481, 7.29, 10.187], ["W", 6.331, 5.037, 10.484], ["W", 2.5, 2.797, 10.706], ["W", 6.393, 0.552, 10.883], ["W", 5.061, 7.359, 11.002], ["W", 8.947, 5.149, 11.084], ["W", 5.094, 2.908, 11.654], ["W", 1.145, 0.559, 11.946], ["W", 7.783, 7.394, 12.257], ["W", 3.821, 5.19, 12.273], ["W", 7.709, 2.902, 12.325], ["W", 3.802, 0.684, 12.424], ["W", 9.127, 5.009, 13.507], ["W", 5.281, 7.235, 13.574], ["W", 6.51, 0.497, 13.657], ["W", 2.701, 2.719, 13.782], ["W", 6.474, 4.873, 14.034], ["W", 2.663, 7.229, 14.292], ["W", 4.019, 0.314, 14.825], ["W", 7.855, 2.559, 14.871], ["W", 3.992, 4.805, 15.024], ["W", 7.874, 7.021, 15.284], ["W", 1.375, 0.263, 15.458], ["W", 5.273, 2.523, 15.731], ["W", 1.394, 4.721, 16.016], ["W", 5.267, 6.937, 16.197], ["W", 6.582, 0.171, 16.415], ["W", 2.693, 2.387, 16.628], ["W", 6.561, 4.621, 16.863], ["W", 2.695, 6.869, 17.078], ["W", 3.987, 0.066, 17.385], ["W", 7.873, 2.305, 17.556], ["W", 3.976, 4.538, 17.776], ["W", 7.863, 6.754, 18.012], ["W", 3.982, 8.989, 18.236], ["W", 5.281, 2.217, 18.464], ["W", 1.402, 4.438, 18.711], ["W", 5.275, 6.663, 18.926], ["W", 9.165, 8.896, 19.147], ["W", 2.69, 2.116, 19.378], ["W", 6.57, 4.346, 19.605], ["W", 2.691, 6.581, 19.835], ["W", 6.574, 8.806, 20.08], ["W", 7.865, 2.024, 20.292], ["W", 3.986, 4.254, 20.515], ["W", 7.867, 6.484, 20.745], ["W", 3.983, 8.714, 20.971], ["W", 5.279, 1.935, 21.195], ["W", 1.396, 4.165, 21.422], ["W", 5.278, 6.393, 21.651], ["W", 9.159, 8.625, 21.881], ["W", 2.691, 1.847, 22.107]], "upper_crystal": {"fills_the_heights_above_A": 22.221, "vectors_A": [[-7.7624, 0.0, 0.0], [-2.5875, -9.0098, 0.0], [3.8812, 2.2292, 0.2275]], "atoms_A": [["W", 9.159, 8.901, 19.15]]}}, "notes_on_the_results": {"doubts": ["In the transmission's longer slab r²SCAN leaves a force of 0.12 eV/Å on a relaxed atom."]}, "run_times": ["r²SCAN relaxation between two leads, in our DFT code (143 atoms): 19 s on one H100.", "r²SCAN transmission in our DFT code (213 atoms): 440 s on one H100.", "PBEsol transmission in our DFT code (213 atoms): 314 s on one H100.", "LAK transmission in our DFT code (213 atoms): 465 s on one H100.", "PBEsol+SOC transmission in our DFT code (213 atoms): 2,014 s on one H100."]}